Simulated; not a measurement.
{"material": "amorphous La₂O₃", "defect": "interstitial Au", "method": "These results are calculated by density functional theory, in the hybrid HSE06 unless a key names another functional. The film is modelled by 6 periodic cells, with no surface, which were chosen from 9 for a low energy and a wide gap. First the learned potential PET-MAD-S 1.6 quenched them from the melt at about 400 K/ps, with springs to keep hot anions from pairing. r²SCAN then aged each by keeping whichever of over 100 local disturbances lowered it, and r²SCAN+rVV10 relaxed it to zero stress. Plain r²SCAN then relaxed its atoms once more. Each site is a random hollow of a cell. The film only relaxes about the defect, and isn't melted or annealed with it, so an impurity that was there during growth may be bonded otherwise. The search can move the defect by a bond or more, and to another place at each charge. Our plane-wave PAW DFT code relaxed each charge at fixed volume and spin, first in r²SCAN (500 eV) from distorted starts and from the neighbouring charges' structures, and then in HSE06 (450 eV) from the best of those, at Γ. Spin–orbit coupling and zero-point motion are left out. Charged cells have Kumagai and Oba's correction, and vertical levels that of Gake et al., both in our own code, with the film's dielectric constants from perturbation theory in r²SCAN, at Γ in one to three of its cells.", "known_error": "In our tests, mostly on vacancies, H and main-group guests in oxides and nitrides, a site's thermodynamic level in HSE06 moved by 0.05 eV in VASP at the same structures (root mean square), by 0.2 in a cell four times as large, and by 0.2 with 60% more starts, which moved a mean of six sites by 0.1. Most hardly moved, and a few by 1 eV or more. Those starts moved HSE06's vertical levels by 0.4 eV, and formation energies in both HSE06 and r²SCAN by 0.2, apart from two sites in Si₃N₄. Where we compared them, HSE06's gaps of such cells lay from about 1.5 eV under measured ones (SiO₂ and AlN) to about 1 over (Nb₂O₅), so whether a level near an edge is in a real film's gap isn't settled.", "check_against_measurements": "In HSE06, eleven vertical levels in amorphous oxides were 0.9 eV from measured absorption, photoemission and detrapping energies (root mean square), which misses our bar of 0.6, though an absorption also has the attraction that these leave out. The error in a change was 1.2 eV, against 2.1 for predicting none. HSE06's thermodynamic levels in two silicate glasses failed against redox potentials in melts: under 80% of pairs were in order, and changes were worse than predicting none. A melt compensates each charge and these cells don't, and the errors follow the defect's charge, by about 1 eV for each unit.", "definitions": "A level is the Fermi level at which two relaxed charges are equal in energy, whatever barrier lies between them. A vertical level keeps the atoms of its first charge, and has no attraction between electron and hole. Each method's edges are its own highest filled and lowest empty levels of the same cell with nothing added. They can be tail states, and they and the film's own traps can lie on the miscoordinated atoms that a fast quench leaves. U is the level at which a charge gains an electron less that at which it loses one. It is given only at sites where every carrier is on or beside the defect, and the spin on the Au changes in both steps with no bond between anions made or broken, so its mean needn't be the difference of the mean levels. A carrier counts as spread if under about half of it lies in a sphere of 15 atoms' volume. So small a cell can't hold a shallow, hydrogen-like state. A state with no unpaired electron is spin-restricted. Each method has its own state of each charge, which is the lowest that it found, except that one with a spread carrier has to be 0.7 eV lower to count, and one with a carrier trapped elsewhere 0.5 eV. Charges that weren't tried can be lower, as the film itself can trap further carriers. A bond is any contact within 0.45 Å of the covalent radii's sum that no third atom bridges at over 80°. Formation energies have the Fermi level at the method's own valence edge, and exchange atoms with fcc Au. They leave out what the glass itself gained, where undoing the defect shows a gain. If the Au held all the change, its formal valence would be the charge. An atom's spin or share is that in its Voronoi cell.", "charges_tried": ["+3", "+2", "+1", "0", "−1"], "site": "5 of 6", "caution": "Some of these results are doubtful; see the notes after them.", "place_angstrom": [12.35, 5.04, 2.47], "the_host_cells_atoms_by_number_of_bonds_in_r2scan": {"La": {"5": 8, "6": 17, "7": 15, "8": 2}, "O": {"3": 3, "4": 47, "5": 12, "6": 1}}, "structure_before_relaxing_made_from_the_r2scan_host": {"lattice_angstrom": [[12.421, 0.421, 0.186], [0.425, 12.312, 0.241], [0.185, 0.238, 12.143]], "positions_angstrom": {"La1": [4.16, 7.69, 5.84], "La2": [9.65, 11.9, 9.86], "La3": [10.95, 7.91, 4.19], "La4": [7.41, 8.99, 4.88], "La5": [1.46, 9.87, 4.12], "La6": [0.98, 8.54, 7.6], "La7": [1.62, 6.64, 2.17], "La8": [3.49, 9.17, 10.96], "La9": [10.35, 8.55, 9.67], "La10": [2.48, 11.75, 0.96], "La11": [3.89, 10.97, 7.68], "La12": [0.43, 1.17, 6.45], "La13": [2.88, 1.97, 9.9], "La14": [11.09, 0.85, 3.43], "La15": [5.96, 11.67, 10.76], "La16": [8.38, 11.49, 2.75], "La17": [4.83, 6.02, 12.04], "La18": [8.47, 5.75, 6.68], "La19": [6.52, 2.39, 9.13], "La20": [6.88, 8.6, 8.55], "La21": [10.77, 6.17, 0.32], "La22": [4.8, 8.68, 2.32], "La23": [4.47, 5.54, 8.35], "La24": [11.04, 4.44, 4.1], "La25": [4.81, 12.5, 3.65], "La26": [1.34, 4.95, 6.2], "La27": [11.62, 10.38, 1.04], "La28": [1.58, 5.58, 10.2], "La29": [1.01, 11.6, 9.94], "La30": [7.2, 2.44, 3.92], "La31": [7.65, 8.65, 12.23], "La32": [7.83, 6.08, 2.73], "La33": [10.48, 10.85, 6.29], "La34": [9.29, 2.31, 6.63], "La35": [1.57, 3.12, 1.08], "La36": [8.09, 5.39, 10.48], "La37": [11.13, 4.41, 8.86], "La38": [4.08, 2.4, 6.28], "La39": [5.24, 2.47, 0.69], "La40": [7.07, 12.0, 6.69], "La41": [11.02, 2.14, 12.18], "La42": [4.62, 4.96, 3.65], "O43": [3.0, 7.71, 3.79], "O44": [6.21, 4.19, 10.94], "O45": [0.93, 1.55, 11.61], "O46": [8.65, 6.51, 12.48], "O47": [6.22, 6.57, 7.38], "O48": [10.91, 5.13, 6.61], "O49": [0.17, 11.58, 5.33], "O50": [8.94, 6.93, 8.77], "O51": [10.26, 6.12, 2.58], "O52": [5.58, 9.43, 6.55], "O53": [8.47, 3.92, 8.38], "O54": [4.4, 3.28, 8.46], "O55": [2.92, 3.92, 11.28], "O56": [3.86, 4.99, 5.91], "O57": [12.84, 6.0, 4.26], "O58": [6.54, 7.21, 10.6], "O59": [2.16, 9.82, 9.03], "O60": [6.74, 2.1, 6.32], "O61": [6.37, 0.97, 2.03], "O62": [1.81, 2.81, 5.64], "O63": [5.86, 7.16, 4.21], "O64": [1.36, 10.24, 11.85], "O65": [5.23, 9.75, 0.22], "O66": [5.13, 9.86, 9.39], "O67": [8.86, 0.67, 4.42], "O68": [4.46, 12.48, 5.9], "O69": [12.52, 8.84, 2.68], "O70": [11.47, 10.37, 8.65], "O71": [3.43, 11.86, 10.85], "O72": [0.65, 5.27, 0.39], "O73": [5.96, 6.87, 1.39], "O74": [3.56, 6.82, 10.21], "O75": [2.58, 9.47, 6.21], "O76": [9.76, 10.01, 4.17], "O77": [1.96, 0.55, 8.1], "O78": [4.83, 2.62, 4.08], "O79": [1.05, 4.01, 8.54], "O80": [11.15, 2.11, 8.19], "O81": [6.52, 4.14, 2.39], "O82": [6.75, 11.35, 4.43], "O83": [8.04, 13.15, 10.68], "O84": [10.39, 4.28, 11.19], "O85": [0.61, 11.32, 2.32], "O86": [4.95, 1.61, 10.93], "O87": [12.11, 9.07, 5.85], "O88": [11.63, 2.87, 2.13], "O89": [8.2, 9.97, 10.22], "O90": [8.64, 4.17, 4.69], "O91": [7.45, 9.22, 2.36], "O92": [10.29, 12.47, 1.75], "O93": [10.29, 8.6, -0.15], "O94": [3.28, 4.7, 1.86], "O95": [2.38, 6.64, 7.57], "O96": [11.16, 2.42, 5.19], "O97": [3.21, 1.4, 1.52], "O98": [11.44, 12.35, 11.29], "O99": [5.79, 12.6, 8.54], "O100": [9.22, 12.53, 7.67], "O101": [3.27, 7.61, 0.82], "O102": [3.46, 10.71, 2.91], "O103": [8.82, 7.14, 4.86], "O104": [11.84, 6.82, 9.96], "O105": [8.43, 9.8, 6.94], "Au106": [12.35, 5.04, 2.47]}}, "gap_in_hse06_ev": 4.7, "gap_in_r2scan_ev": 3.69, "levels": [{"charges": "+3/+2", "above_valence_edge_in_hse06_ev": 1.82, "below_conduction_edge_in_hse06_ev": 2.88, "above_valence_edge_in_r2scan_ev": 1.1}, {"charges": "+2/+1", "above_valence_edge_in_hse06_ev": 0.51, "below_conduction_edge_in_hse06_ev": 4.19, "above_valence_edge_in_r2scan_ev": -0.1}, {"charges": "+1/0", "above_valence_edge_in_hse06_ev": 3.94, "below_conduction_edge_in_hse06_ev": 0.76, "above_valence_edge_in_r2scan_ev": 3.13}, {"charges": "0/−1", "above_valence_edge_in_hse06_ev": 1.97, "below_conduction_edge_in_hse06_ev": 2.73, "above_valence_edge_in_r2scan_ev": 1.23}, {"charges": "+3/+1", "above_valence_edge_in_hse06_ev": 1.16, "below_conduction_edge_in_hse06_ev": 3.53, "above_valence_edge_in_r2scan_ev": 0.5}, {"charges": "+1/−1", "above_valence_edge_in_hse06_ev": 2.95, "below_conduction_edge_in_hse06_ev": 1.74, "above_valence_edge_in_r2scan_ev": 2.18}], "vertical_levels": [{"from_charge": "+3", "to_charge": "+2", "above_valence_edge_in_hse06_ev": 3.82, "below_conduction_edge_in_hse06_ev": 0.88}, {"from_charge": "+2", "to_charge": "+1", "above_valence_edge_in_hse06_ev": 2.04, "below_conduction_edge_in_hse06_ev": 2.65}, {"from_charge": "0", "to_charge": "+1", "above_valence_edge_in_hse06_ev": 1.46, "below_conduction_edge_in_hse06_ev": 3.24}, {"from_charge": "0", "to_charge": "−1", "above_valence_edge_in_hse06_ev": 3.73, "below_conduction_edge_in_hse06_ev": 0.97}, {"from_charge": "−1", "to_charge": "0", "above_valence_edge_in_hse06_ev": 0.3, "below_conduction_edge_in_hse06_ev": 4.39}], "u_by_charge_in_hse06_ev": {"+2": -1.31, "+1": 3.43, "0": -1.97}, "gained_by_the_glass_itself_in_hse06_ev": 0.87, "gained_by_the_glass_itself_in_r2scan_ev": 0.81, "states_in_hse06": [{"charge": "+3", "unpaired_electrons": 0, "carriers": "on or beside the defect", "lowest_of_the_charges_tried_at_fermi_levels": "below 1.16 eV", "correction_included_in_hse06_ev": 1.16, "bonds_of_the_added_Au": "O at 1.99, O at 2.01, O at 2.01, O at 2.02 Å", "unpaired_electrons_tried_in_either_method": [0, 2], "starts": {"HSE06": 1, "r²SCAN": 32}, "largest_force_ev_per_angstrom": 0.04, "relaxed_positions_of_atoms_that_moved_over_0.15_angstrom": {"La2": [9.4, 11.1, 9.58], "La3": [10.71, 8.34, 3.72], "La4": [7.55, 8.89, 5.51], "La6": [0.91, 8.72, 7.46], "La7": [1.61, 6.71, 2.32], "La8": [2.87, 9.16, 10.99], "La9": [10.43, 7.52, 9.71], "La10": [2.59, 12.14, 0.82], "La12": [0.63, 1.13, 5.95], "La13": [3.07, 2.06, 9.61], "La14": [10.83, 1.16, 3.18], "La15": [5.98, 11.3, 11.15], "La16": [8.2, 11.16, 2.71], "La17": [4.79, 6.18, 12.26], "La18": [7.75, 5.61, 6.7], "La19": [6.77, 1.94, 8.99], "La20": [6.5, 8.41, 8.88], "La21": [10.69, 5.12, 0.63], "La22": [4.72, 9.05, 2.07], "La23": [4.18, 5.48, 8.68], "La24": [10.85, 4.99, 4.76], "La26": [1.54, 4.97, 6.23], "La27": [11.33, 10.4, 0.61], "La28": [1.7, 5.03, 11.01], "La29": [0.47, 11.9, 9.58], "La31": [8.29, 8.65, 12.4], "La32": [7.78, 6.16, 3.01], "La33": [10.55, 11.04, 6.2], "La35": [1.69, 3.13, 2.67], "La36": [7.91, 5.06, 10.25], "La37": [11.86, 3.84, 9.0], "La38": [4.26, 2.46, 6.25], "La39": [5.04, 2.38, 0.58], "La41": [9.03, 1.53, 11.9], "La42": [4.68, 5.03, 3.79], "O43": [3.12, 7.83, 3.78], "O44": [7.16, 3.08, 11.22], "O45": [0.93, 1.75, 10.77], "O46": [9.24, 6.53, 11.51], "O47": [5.77, 6.64, 7.43], "O48": [11.65, 5.03, 7.01], "O49": [0.14, 11.76, 4.79], "O50": [8.54, 6.8, 8.61], "O52": [5.59, 9.48, 6.9], "O53": [8.29, 3.79, 8.21], "O54": [4.81, 3.23, 8.49], "O55": [3.81, 4.01, 11.25], "O57": [13.1, 5.75, 4.25], "O58": [5.99, 6.31, 10.27], "O59": [1.91, 10.09, 8.99], "O60": [6.62, 1.97, 6.18], "O62": [1.97, 2.77, 5.08], "O63": [6.18, 6.9, 4.55], "O64": [1.22, 10.89, 11.71], "O65": [6.71, 10.13, 1.16], "O66": [4.74, 9.72, 9.74], "O67": [8.97, 0.76, 4.64], "O69": [12.63, 9.12, 2.54], "O70": [11.54, 10.7, 8.32], "O71": [4.13, 10.53, 12.4], "O72": [0.53, 4.83, 0.98], "O73": [6.28, 7.19, 1.37], "O74": [3.04, 6.75, 10.51], "O75": [2.54, 9.65, 6.19], "O76": [9.34, 9.98, 4.53], "O77": [1.98, 0.66, 7.99], "O79": [1.78, 3.99, 8.71], "O80": [11.46, 1.83, 7.8], "O81": [6.58, 4.33, 2.51], "O82": [6.56, 10.83, 4.36], "O83": [8.0, 12.63, 10.82], "O84": [10.6, 3.24, 10.99], "O85": [0.84, 13.61, 1.8], "O86": [4.22, 1.0, 11.37], "O87": [12.07, 9.3, 5.6], "O88": [10.31, 2.86, 1.48], "O89": [7.67, 9.66, 10.44], "O90": [8.57, 4.11, 4.99], "O91": [9.53, 9.22, 1.87], "O92": [10.15, 12.17, 1.74], "O93": [10.28, 9.03, -1.03], "O94": [3.25, 4.83, 2.03], "O95": [2.44, 6.9, 7.31], "O96": [11.34, 2.74, 4.84], "O97": [3.23, 1.57, 1.89], "O98": [10.89, 12.26, 11.04], "O99": [5.72, 12.44, 8.7], "O100": [8.87, 12.81, 7.98], "O102": [3.23, 10.99, 2.89], "O103": [9.05, 7.0, 5.13], "O104": [11.87, 5.92, 10.45], "O105": [8.49, 10.04, 7.33], "Au106": [11.76, 2.32, 0.19]}}, {"charge": "+2", "unpaired_electrons": 1, "carriers": "on or beside the defect", "correction_included_in_hse06_ev": 0.59, "bonds_of_the_added_Au": "O at 1.98, O at 2.05, O at 2.29, La at 3.20 Å", "atoms_with_most_spin": [{"atom": "O98", "spin": 0.48, "from_the_added_atom_angstrom": 2.3, "bonds": "Au at 2.29, La at 2.52, La at 2.66, La at 2.69, La at 2.72 Å"}, {"atom": "Au106", "spin": 0.34}], "other_minima": [{"uncorrected_energy_over_this_in_hse06_ev": 0.28, "unpaired_electrons": 1}], "unpaired_electrons_tried_in_either_method": [1], "starts": {"HSE06": 2, "r²SCAN": 27}, "largest_force_ev_per_angstrom": 0.038, "relaxed_positions_of_atoms_that_moved_over_0.15_angstrom": {"La1": [4.14, 7.85, 5.76], "La2": [9.41, 11.21, 9.69], "La3": [10.7, 8.29, 3.81], "La4": [7.43, 8.92, 5.47], "La5": [1.33, 10.08, 3.96], "La6": [0.94, 8.66, 7.33], "La8": [2.97, 9.06, 10.9], "La9": [10.57, 7.76, 9.91], "La10": [2.45, 11.89, 0.85], "La12": [0.69, 1.14, 6.12], "La13": [3.08, 1.97, 9.62], "La14": [11.01, 1.12, 3.26], "La15": [5.94, 11.33, 11.18], "La16": [8.27, 11.25, 2.86], "La18": [8.24, 5.66, 6.83], "La19": [6.76, 2.07, 9.01], "La20": [6.68, 8.49, 8.82], "La21": [10.92, 5.03, 0.72], "La22": [4.82, 8.87, 2.06], "La24": [10.94, 4.7, 4.46], "La26": [1.54, 4.97, 6.13], "La27": [11.49, 10.62, 0.92], "La28": [1.73, 5.08, 10.67], "La29": [0.58, 11.74, 9.57], "La31": [8.42, 8.81, 12.46], "La32": [7.79, 6.35, 2.9], "La33": [10.52, 11.01, 6.29], "La34": [9.42, 2.17, 6.6], "La35": [1.58, 3.23, 2.61], "La36": [8.15, 5.11, 10.45], "La37": [11.54, 4.07, 8.76], "La38": [4.26, 2.49, 6.19], "La39": [4.73, 2.42, 0.67], "La40": [6.95, 11.95, 6.8], "La41": [8.56, 1.66, 12.19], "O43": [3.26, 7.33, 3.69], "O44": [6.91, 3.26, 11.27], "O45": [1.12, 1.19, 10.94], "O46": [9.43, 6.69, 11.68], "O47": [6.16, 6.76, 7.09], "O48": [11.56, 5.17, 6.81], "O49": [0.09, 11.72, 5.14], "O52": [5.57, 9.55, 6.86], "O53": [8.62, 3.81, 8.41], "O54": [4.8, 3.29, 8.42], "O55": [3.66, 3.87, 11.14], "O56": [4.0, 4.92, 5.93], "O57": [13.22, 5.65, 4.07], "O58": [6.15, 6.25, 10.03], "O59": [1.98, 9.95, 8.88], "O60": [6.62, 2.0, 6.25], "O61": [6.68, 1.17, 1.88], "O62": [1.95, 2.83, 5.11], "O63": [6.08, 7.62, 4.0], "O64": [1.23, 10.59, 11.58], "O65": [6.74, 10.16, 1.29], "O66": [4.86, 9.74, 9.69], "O67": [9.0, 0.71, 4.65], "O69": [12.62, 9.0, 2.57], "O70": [11.49, 10.52, 8.43], "O71": [4.13, 10.44, 12.36], "O72": [0.77, 4.99, 0.73], "O73": [6.36, 7.1, 1.07], "O74": [3.27, 6.69, 10.25], "O75": [2.56, 9.59, 6.06], "O76": [9.33, 9.97, 4.65], "O79": [1.5, 3.82, 8.55], "O80": [11.49, 1.86, 7.97], "O81": [6.72, 4.46, 2.84], "O82": [6.64, 11.19, 4.54], "O83": [7.95, 12.73, 10.85], "O84": [10.03, 3.48, 11.6], "O85": [0.52, 11.56, 2.23], "O86": [4.19, 0.97, 11.43], "O87": [12.03, 9.28, 5.58], "O88": [11.61, 3.37, 2.46], "O89": [7.72, 9.75, 10.48], "O90": [8.74, 4.01, 5.15], "O91": [9.6, 9.36, 2.02], "O92": [10.03, 12.41, 1.86], "O93": [10.29, 9.35, -0.86], "O94": [3.51, 4.53, 1.84], "O95": [2.49, 6.87, 7.21], "O96": [11.31, 2.55, 5.17], "O97": [2.92, 1.42, 1.93], "O98": [11.01, 12.71, 11.19], "O99": [5.62, 12.59, 8.77], "O100": [8.85, 12.77, 8.04], "O101": [3.35, 7.48, 0.74], "O103": [8.89, 7.06, 5.04], "O104": [11.86, 5.92, 10.34], "O105": [8.37, 10.01, 7.51], "Au106": [11.53, 2.09, -0.7]}}, {"charge": "+1", "unpaired_electrons": 0, "carriers": "on or beside the defect", "lowest_of_the_charges_tried_at_fermi_levels": "above 1.16 eV and below 2.95 eV", "correction_included_in_hse06_ev": 0.26, "bonds_of_the_added_Au": "O at 1.99, O at 2.03, La at 3.82 Å", "other_minima": [{"uncorrected_energy_over_this_in_hse06_ev": 0.17, "unpaired_electrons": 0}], "unpaired_electrons_tried_in_either_method": [0, 2], "starts": {"HSE06": 2, "r²SCAN": 27}, "largest_force_ev_per_angstrom": 0.044, "relaxed_positions_of_atoms_that_moved_over_0.15_angstrom": {"La1": [4.03, 7.86, 5.75], "La2": [9.48, 11.14, 9.71], "La3": [10.67, 8.25, 3.73], "La4": [7.35, 8.81, 5.37], "La5": [1.37, 9.95, 3.94], "La6": [0.9, 8.69, 7.35], "La8": [2.96, 9.11, 10.89], "La9": [10.54, 7.84, 9.72], "La12": [0.64, 1.04, 6.17], "La13": [3.1, 2.1, 9.71], "La14": [11.0, 0.99, 3.27], "La15": [6.01, 11.32, 11.15], "La16": [8.25, 11.26, 2.79], "La18": [8.31, 5.61, 6.78], "La19": [6.79, 2.03, 9.0], "La20": [6.65, 8.46, 8.76], "La21": [10.88, 5.17, 0.5], "La22": [4.79, 8.87, 2.05], "La24": [10.94, 4.67, 4.41], "La25": [4.84, 12.38, 3.74], "La27": [11.48, 10.57, 0.85], "La28": [1.7, 5.22, 10.59], "La29": [0.64, 11.98, 9.77], "La31": [8.43, 8.77, 12.43], "La32": [7.76, 6.2, 2.81], "La34": [9.44, 2.1, 6.53], "La35": [1.77, 3.11, 2.86], "La36": [8.14, 5.1, 10.4], "La37": [11.4, 3.98, 8.93], "La38": [4.24, 2.43, 6.28], "La39": [4.97, 2.36, 0.65], "La40": [6.97, 11.87, 6.76], "La41": [9.13, 1.68, 11.81], "La42": [4.68, 5.08, 3.79], "O43": [3.04, 7.82, 3.69], "O44": [7.02, 3.17, 11.26], "O45": [1.16, 1.37, 10.92], "O46": [9.36, 6.67, 11.63], "O47": [6.19, 6.66, 7.08], "O48": [11.37, 5.02, 6.81], "O49": [0.0, 11.63, 5.21], "O50": [8.77, 6.79, 8.72], "O51": [10.11, 6.02, 2.54], "O52": [5.46, 9.45, 6.83], "O53": [8.64, 3.7, 8.33], "O54": [4.84, 3.3, 8.46], "O55": [3.68, 4.0, 11.21], "O57": [13.18, 5.56, 4.15], "O58": [6.09, 6.27, 10.03], "O59": [1.88, 10.08, 8.91], "O60": [6.68, 1.95, 6.29], "O62": [1.95, 2.72, 5.21], "O63": [5.94, 7.35, 3.99], "O64": [1.3, 10.7, 11.64], "O65": [6.75, 10.14, 1.24], "O66": [4.83, 9.75, 9.67], "O69": [12.58, 8.96, 2.52], "O70": [11.23, 9.92, 8.39], "O71": [4.17, 10.45, 12.34], "O72": [0.61, 5.46, 0.48], "O73": [6.37, 7.08, 1.06], "O74": [3.28, 6.78, 10.19], "O75": [2.54, 9.67, 6.1], "O76": [9.29, 9.9, 4.59], "O79": [1.48, 3.84, 8.57], "O80": [11.49, 1.79, 8.0], "O81": [6.62, 4.33, 2.64], "O82": [6.62, 10.97, 4.47], "O83": [8.07, 12.74, 10.79], "O84": [10.11, 3.74, 11.13], "O85": [0.55, 11.5, 2.27], "O86": [4.33, 1.01, 11.4], "O87": [12.03, 9.16, 5.51], "O88": [11.73, 3.24, 2.21], "O89": [7.73, 9.71, 10.43], "O90": [8.72, 3.96, 5.02], "O91": [9.6, 9.38, 1.96], "O92": [10.03, 12.48, 1.75], "O93": [10.29, 9.24, -0.85], "O94": [3.3, 4.7, 2.07], "O95": [2.37, 6.86, 7.21], "O96": [11.36, 2.51, 5.05], "O97": [3.07, 1.43, 1.97], "O98": [10.98, 12.42, 11.06], "O99": [5.79, 12.5, 8.75], "O100": [9.06, 12.53, 7.83], "O101": [3.35, 7.5, 0.75], "O103": [8.86, 6.98, 4.94], "O104": [11.87, 6.04, 10.15], "O105": [8.23, 9.82, 7.36], "Au106": [12.49, 2.42, 0.51]}}, {"charge": "0", "unpaired_electrons": 1, "carriers": "on or beside the defect", "bonds_of_the_added_Au": "O at 2.12, La at 3.09, La at 3.43, La at 3.55 Å", "atoms_with_most_spin": [{"atom": "Au106", "spin": 0.45}, {"atom": "O45", "spin": 0.18, "from_the_added_atom_angstrom": 2.1, "bonds": "Au at 2.12, La at 2.29, La at 2.32, La at 2.43 Å"}, {"atom": "O88", "spin": 0.11, "from_the_added_atom_angstrom": 2.8, "bonds": "La at 2.45, La at 2.47, La at 2.47, La at 2.64 Å"}], "unpaired_electrons_tried_in_either_method": [1], "starts": {"HSE06": 1, "r²SCAN": 30}, "largest_force_ev_per_angstrom": 0.012, "relaxed_positions_of_atoms_that_moved_over_0.15_angstrom": {"La1": [4.09, 7.85, 5.72], "La2": [9.52, 11.15, 9.76], "La3": [10.65, 8.21, 3.81], "La4": [7.43, 8.89, 5.2], "La5": [1.37, 10.0, 3.96], "La6": [0.94, 8.63, 7.36], "La8": [2.97, 9.11, 10.83], "La9": [10.52, 7.84, 9.91], "La10": [2.54, 11.92, 0.89], "La12": [0.65, 1.11, 6.13], "La13": [3.15, 2.07, 9.64], "La14": [10.98, 1.04, 3.29], "La15": [6.0, 11.34, 11.07], "La16": [8.16, 11.27, 2.71], "La18": [8.26, 5.63, 6.84], "La19": [6.78, 2.06, 9.0], "La20": [6.69, 8.49, 8.67], "La21": [10.86, 5.05, 0.65], "La22": [4.72, 8.94, 2.01], "La24": [10.95, 4.64, 4.47], "La27": [11.59, 10.67, 0.83], "La28": [1.68, 5.13, 10.71], "La29": [0.67, 11.95, 9.66], "La31": [8.23, 8.72, 12.43], "La32": [7.81, 6.31, 2.86], "La34": [9.4, 2.13, 6.59], "La35": [1.59, 3.26, 2.55], "La36": [8.12, 5.12, 10.45], "La37": [11.45, 4.0, 8.97], "La38": [4.25, 2.45, 6.25], "La39": [4.99, 2.4, 0.61], "La41": [9.11, 1.68, 11.82], "O43": [3.02, 7.9, 3.65], "O44": [7.02, 3.16, 11.24], "O45": [1.46, 0.99, 10.81], "O46": [9.31, 6.64, 11.77], "O47": [6.15, 6.65, 7.14], "O48": [11.5, 5.0, 6.89], "O49": [0.04, 11.64, 5.19], "O50": [8.81, 6.82, 8.8], "O51": [10.15, 6.01, 2.66], "O52": [5.51, 9.46, 6.72], "O53": [8.63, 3.73, 8.36], "O54": [4.88, 3.32, 8.43], "O55": [3.71, 3.97, 11.19], "O57": [13.2, 5.65, 4.14], "O58": [6.06, 6.3, 10.07], "O59": [1.92, 10.09, 8.86], "O62": [1.92, 2.76, 5.12], "O63": [5.92, 7.29, 4.07], "O64": [1.26, 10.6, 11.61], "O65": [6.68, 10.27, 1.09], "O66": [4.85, 9.74, 9.59], "O67": [8.91, 0.81, 4.51], "O69": [12.45, 9.0, 2.5], "O70": [11.26, 9.86, 8.52], "O71": [4.15, 10.48, 12.28], "O72": [0.68, 5.13, 0.75], "O73": [6.21, 7.13, 1.08], "O74": [3.19, 6.75, 10.23], "O75": [2.55, 9.65, 6.08], "O76": [9.48, 10.1, 4.5], "O77": [2.11, 0.63, 7.98], "O79": [1.52, 3.84, 8.65], "O80": [11.53, 1.81, 8.07], "O81": [6.63, 4.35, 2.57], "O82": [6.64, 11.06, 4.4], "O83": [8.1, 12.75, 10.76], "O84": [10.02, 3.75, 11.18], "O85": [0.57, 11.56, 2.23], "O86": [4.44, 1.06, 11.35], "O87": [12.07, 9.15, 5.57], "O88": [11.58, 3.31, 2.51], "O89": [7.75, 9.72, 10.34], "O90": [8.69, 4.02, 5.08], "O91": [8.61, 8.62, 2.54], "O92": [10.03, 12.4, 1.75], "O93": [10.2, 9.27, -0.57], "O94": [3.33, 4.79, 1.99], "O95": [2.43, 6.85, 7.2], "O97": [3.02, 1.51, 1.89], "O98": [11.03, 12.43, 11.07], "O99": [5.78, 12.52, 8.71], "O100": [9.12, 12.48, 7.83], "O103": [8.93, 7.02, 5.09], "O104": [11.87, 6.07, 10.31], "O105": [8.27, 9.82, 7.2], "Au106": [12.41, 2.47, -0.07]}}, {"charge": "−1", "unpaired_electrons": 0, "carriers": "on or beside the defect", "lowest_of_the_charges_tried_at_fermi_levels": "above 2.95 eV", "correction_included_in_hse06_ev": -0.19, "bonds_of_the_added_Au": "La at 3.24, La at 3.28, La at 3.29, La at 3.34, La at 3.38, La at 3.40, La at 3.54 Å", "unpaired_electrons_tried_in_either_method": [0], "starts": {"HSE06": 1, "r²SCAN": 22}, "largest_force_ev_per_angstrom": 0.02, "relaxed_positions_of_atoms_that_moved_over_0.15_angstrom": {"La1": [4.09, 7.91, 5.72], "La2": [9.53, 11.14, 9.76], "La3": [10.64, 8.15, 3.81], "La4": [7.43, 8.86, 5.17], "La5": [1.34, 9.99, 3.97], "La6": [0.96, 8.65, 7.36], "La8": [2.97, 9.21, 10.83], "La9": [10.51, 7.84, 9.9], "La12": [0.6, 1.13, 6.11], "La13": [3.05, 2.14, 9.73], "La14": [10.92, 1.02, 3.31], "La15": [5.97, 11.38, 11.05], "La16": [8.15, 11.26, 2.69], "La17": [4.76, 6.18, 12.02], "La18": [8.22, 5.63, 6.83], "La19": [6.63, 2.02, 9.13], "La20": [6.67, 8.52, 8.65], "La21": [10.87, 5.0, 0.65], "La22": [4.72, 8.96, 2.03], "La24": [10.94, 4.6, 4.46], "La27": [11.51, 10.62, 0.87], "La28": [1.69, 5.23, 10.7], "La29": [0.73, 11.97, 9.77], "La31": [8.2, 8.72, 12.4], "La32": [7.79, 6.28, 2.82], "La34": [9.32, 2.14, 6.65], "La35": [1.6, 3.23, 2.48], "La36": [8.14, 5.12, 10.44], "La37": [11.49, 4.03, 8.97], "La41": [9.2, 1.7, 11.78], "La42": [4.69, 5.01, 3.78], "O43": [3.01, 7.94, 3.66], "O44": [7.17, 3.2, 11.34], "O45": [2.36, 0.11, 10.41], "O46": [9.3, 6.62, 11.8], "O47": [6.1, 6.66, 7.13], "O48": [11.51, 4.99, 6.86], "O49": [0.01, 11.62, 5.2], "O50": [8.81, 6.83, 8.78], "O51": [10.13, 5.94, 2.64], "O52": [5.5, 9.49, 6.73], "O53": [8.6, 3.75, 8.37], "O54": [4.78, 3.28, 8.44], "O55": [3.73, 4.1, 11.25], "O56": [3.88, 4.83, 5.96], "O57": [13.13, 5.7, 4.13], "O58": [6.06, 6.28, 10.06], "O59": [1.88, 10.18, 8.82], "O62": [1.82, 2.75, 4.97], "O63": [5.91, 7.24, 4.08], "O64": [1.15, 10.51, 11.69], "O65": [6.7, 10.28, 1.05], "O66": [4.84, 9.75, 9.6], "O68": [4.76, 12.45, 5.9], "O69": [12.42, 8.97, 2.51], "O70": [11.25, 9.76, 8.51], "O71": [4.18, 10.5, 12.35], "O72": [0.69, 5.07, 0.76], "O73": [6.2, 7.15, 1.08], "O74": [3.19, 6.85, 10.19], "O75": [2.56, 9.71, 6.08], "O76": [9.47, 10.07, 4.48], "O77": [2.42, 1.01, 7.63], "O79": [1.5, 3.99, 8.63], "O80": [11.63, 1.83, 8.15], "O81": [6.58, 4.32, 2.51], "O82": [6.56, 10.91, 4.26], "O83": [8.19, 12.75, 10.76], "O84": [10.09, 3.76, 11.15], "O85": [0.5, 11.53, 2.25], "O86": [4.97, 1.39, 10.96], "O87": [12.1, 9.1, 5.57], "O88": [11.59, 3.25, 2.51], "O89": [7.72, 9.75, 10.33], "O90": [8.64, 4.03, 5.07], "O91": [8.63, 8.57, 2.51], "O92": [10.01, 12.43, 1.74], "O93": [10.16, 9.26, -0.59], "O94": [3.29, 4.84, 2.06], "O95": [2.45, 6.87, 7.15], "O97": [3.06, 1.49, 1.71], "O98": [11.08, 12.38, 11.08], "O99": [5.98, 12.32, 8.63], "O100": [9.27, 12.39, 7.75], "O102": [3.37, 10.84, 2.91], "O103": [8.92, 6.99, 5.08], "O104": [11.87, 6.1, 10.34], "O105": [8.27, 9.76, 7.17], "Au106": [12.6, 2.44, -0.34]}}], "notes_on_the_results": {"caution": ["This cell began to crystallise in the search, at one charge or more, by the strength of its Bragg reflections. So its levels and bonds needn't be an amorphous film's, and its searched states are given no formation energy."]}}